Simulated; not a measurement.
{"defect": "Sn in place of In", "place": "0.0 Å into the amorphous Al₂O₃ from interface 1, amorphous In₃GaZn₂O₈ under amorphous Al₂O₃", "stack": "amorphous Al₂O₃ on amorphous In₃GaZn₂O₈", "series": ["Sn on the In site of amorphous In₃GaZn₂O₈ in a stack of amorphous Al₂O₃ on amorphous In₃GaZn₂O₈, by its depth at interface 1, amorphous In₃GaZn₂O₈ under amorphous Al₂O₃"], "model": "The clean cell has 270 atoms and is 11.0 × 11.0 Å in the plane. It repeats 15 Å of amorphous In₃GaZn₂O₈ and 12 Å of amorphous Al₂O₃, with no vacuum. The periodic stack has 15 Å of amorphous In₃GaZn₂O₈ and 12 Å of amorphous Al₂O₃, with two abrupt interfaces and no hydrogen. Both glasses were melted and quenched together, with walls to keep their cations from mixing, on the learned potential NEP89, and then annealed on the learned potential PET-MAD, while a restraint kept the layers from polarising along the normal. This one was chosen from 8 that r²SCAN relaxed, by their energies, gaps, built-in fields and odd coordinations. It was quenched as InGaZnO₄, and In then replaced half of the Ga, evenly in depth and on the sites with more neighbours. r²SCAN aged it by keeping whichever of 882 local disturbances lowered it, and relaxed its atoms and its period at a fixed area. The glass rearranged on that replacement, with atoms moving by up to 2.1 Å, so a site may have other neighbours than in the InGaZnO₄ stack. It is one model of many possible local structures.", "method": "Plane-wave PAW DFT in our DFT code, with waves that fade out about a cutoff of 510 eV and end at 561, the one k-point (¼, ¼, ¼) and 0.01 eV of Gaussian smearing. The meta-GGA r²SCAN and the screened hybrid HSE06 each relaxed all the atoms, at a fixed lattice. The learned potential PET-MAD, which knows no charge, relaxed 42 starts near this site and proposed 12 forms. Rough neutral single points, and then the relaxed states' orbitals, suggested which charges could be stable with the Fermi level between about -0.1 and 3.9 eV on HSE06's scale below. No charge past ±4 was tried, nor past ±2 in a cell that differs from the clean one only by an O atom or an added H. r²SCAN relaxed the likeliest forms, and some that were built by rule, with the charge +1 or 0. In each charge that it held, it also relaxed any new form among the lowest two that another learned potential found from those forms and 32 or more distortions. That search had two rounds, whose starts and forms are counted together, repeats included. The second had more and other distortions, and handed up to twice as many forms to r²SCAN. HSE06 relaxed the lowest of them and further starts, with the charge +1 or 0. Each charge's lowest state was then solved again, in every functional, with a free spin and a search for lower electronic states. A charge counts only if it stays at the defect. Its periodic images are removed by this study's own solution of Komsa and Pasquarello's model, with a Gaussian charge and a fitted dipole between layers of calculated permittivity, lined up at the far atoms. As a check, HSE06 relaxed each state again in a cell of twice the area, without that search. A layer's band edges are calculated apart, in the same functional on a k-mesh, and lined up by the potential at its inner atoms. They are the bulk material's, and lack a thin layer's confinement, though a monolayer's are those of the lone sheet. A crystal's have r²SCAN's shift from spin–orbit coupling, which nothing else has, and a glass's lie in the tails of its bands. No energy has vibrations or temperature.", "known_errors": "Against 10 measured levels of dangling bonds at Si and SiC under SiO₂, HSE06 was 0.58 eV off on average (28% of the gap). That failed our check, as it did no better between like cases than predicting no change. On Si its +1/0 levels were on average 0.31 eV too low (28%), and its 0/−1 levels 0.13 eV too high (12%). On SiC those of a C adatom over a second-layer C, which may not be the measured centre, were 2.01 eV too high (62%). Against 46 measured levels of main-group defects in bulk crystals, placed in the middle of such stacks' channels, HSE06 gave a value for 43, and was 0.13 eV off on average (7% of the gap). That missed our marks, but beat predicting no change between like cases. Against 24 measured levels of transition metals placed likewise, HSE06 was 0.18 eV off on average (13% of the gap). That passed our check. Against 9 measured levels in insulators, which are less surely assigned, HSE06 gave a value for 7, and was 0.54 eV off on average (8% of the insulator's calculated gap), mostly too low. That missed our marks, but beat predicting no change between like cases. Against 36 measured valence offsets at insulators, HSE06 was 0.73 eV off on average (36% of their size), mostly too low. That missed our marks, but beat predicting no change between like cases. HSE06's isotropic hyperfine couplings were a median of 22% from 9 measured ones. That missed our marks, but beat predicting no change between like cases. A 4×4 k-mesh moved r²SCAN's formation energies of seven defects by up to 0.03 eV (about 1%) in a stack on Si that is 12 Å wide, and a Si vacancy's by 0.18 eV (about 5%) in one of 11 Å. The search for forms had one round unless the method says two, and it can miss a lower one, above all in a glass. After one round, a harder search put some charge over 0.1 eV lower in r²SCAN in 18 of 70 random defects, by 0.55 eV on average (19% of those formation energies) and up to 1.3. After two, a third round did so in 8 of 50 others, by 0.47 eV on average (23% of those formation energies) and up to 1.0. A state with fewer than two unpaired electrons had our DFT code's light search for lower electronic states, and its standard one lowered none of 180 such states. In 139 defects, VASP's r²SCAN levels on the same structures differed by 0.02 eV on average (0.8% of the first layer's HSE06 gap).", "notes": ["None of the other charges that were tried gave HSE06 a deep level in that range. This cell can't show a shallow level.", "The defect may have further levels in its own layer's wider gap, since a charge whose orbital lies in the bands of amorphous In₃GaZn₂O₈ can't be kept on it here.", "In HSE06 the valence band of amorphous Al₂O₃ reaches into the gap of amorphous In₃GaZn₂O₈, to 0.17 eV, so a level or a Fermi level under that lies in that band."], "conventions": "Edges, levels and orbitals count from each functional's own valence edge of amorphous In₃GaZn₂O₈, where that layer comes nearest to the defect. A formation energy has the Fermi level there, and exchanges atoms with grey Sn and tetragonal In. A solid element has its r²SCAN structure, a dense k-mesh, and no spin unless it's Cr, Mn, Fe, Co or Ni. A hybrid's energy for a metal is a doubtful zero, as the program often warned there of an unstable state, and its search lowered Co and Ni by 0.1 to 0.3 eV an atom. Atoms keep their numbers in the clean stack. The near atoms' places count from the defect's centre, with z across the layers. Each is at its periodic image nearest that, so a bond may cross the cell's edge. An IAO charge is an atom's charge in our DFT code's intrinsic atomic orbitals.", "the_site_in_the_clean_stack_in_HSE06": {"atoms": [{"atom": "In14", "bonds_angstrom": ["O 2.078", "O 2.094", "O 2.121", "O 2.183", "O 2.236"], "iao_charge": 1.23}]}, "band_edges_eV": {"HSE06": {"amorphous In₃GaZn₂O₈": {"valence": 0.0, "conduction": 2.26}, "amorphous Al₂O₃": {"valence": 0.17, "conduction": 5.61}}, "HISS": {"amorphous In₃GaZn₂O₈": {"valence": 0.0, "conduction": 3.19}, "amorphous Al₂O₃": {"valence": 0.08, "conduction": 6.59}}, "TASK": {"amorphous In₃GaZn₂O₈": {"valence": 0.0, "conduction": 2.07}, "amorphous Al₂O₃": {"valence": 0.06, "conduction": 6.17}}, "r²SCAN": {"amorphous In₃GaZn₂O₈": {"valence": 0.0, "conduction": 1.18}, "amorphous Al₂O₃": {"valence": 0.16, "conduction": 4.53}}}, "lowest held charges as the Fermi level rises through the gap of amorphous In₃GaZn₂O₈": {"HSE06": ["+1"], "HISS": ["+1"], "TASK": ["+1"], "r²SCAN": ["+1"]}, "charge_states": [{"charge": "+1", "formation_energy_eV": {"HSE06": -2.23, "HISS": -2.68, "r²SCAN": -1.2}, "in_HSE06": {"net_spin_moment_mu_B": 0, "atoms": [{"atom": "Sn271", "bonds_angstrom": {"O264": 1.97, "O138": 1.974, "O84": 2.034, "O260": 2.075, "O115": 2.131}, "iao_charge": 1.76}, {"atom": "Zn44", "bonds_angstrom": {"O193": 1.896, "O138": 1.937, "O74": 2.092, "O104": 2.204}, "bond_angles_degrees": [85.4, 87.1, 94.4, 102.0, 109.6, 157.3], "iao_charge": 1.51, "iao_charge_in_the_clean_stack": 1.52}, {"atom": "O264", "bonds_angstrom": {"Al178": 1.755, "Sn271": 1.97}, "bond_angles_degrees": [116.1], "iao_charge": -0.95, "iao_charge_in_the_clean_stack": -1.0}], "new_bonds_angstrom": {"Zn44–O104": 2.2, "O84–Sn271": 2.03, "O115–Sn271": 2.13, "O138–Sn271": 1.97, "O260–Sn271": 2.08, "O264–Sn271": 1.97}, "broken_bonds_angstrom": {"Zn44–O264": 2.43}, "largest_move_of_a_host_atom_angstrom": {"within 5 Å": 0.31, "beyond": 0.08}, "included_correction_for_periodic_images_eV": 0.06, "near_atoms_angstrom": {"Sn271": [0.0, 0.0, 0.0], "O264": [-0.61, 1.87, 0.1], "O138": [-0.97, -0.09, -1.72], "O84": [1.49, -0.85, -1.09], "O260": [-1.42, -0.86, 1.25], "O115": [0.96, -0.05, 1.9], "O225": [2.34, 1.41, 0.2], "Al157": [-0.55, -0.28, 2.87], "O62": [0.21, -2.85, 0.7], "Zn44": [-1.52, 1.72, -2.15], "Ga7": [2.83, 0.48, -1.33], "Al178": [-0.87, 2.52, 1.71], "Al146": [2.7, 0.42, 1.66], "Zn59": [0.71, -2.14, -2.49], "O262": [-1.57, 1.28, 2.75], "Al192": [-1.3, -2.71, 1.75], "Al182": [1.9, -2.61, 1.3], "O74": [-3.38, 0.92, -2.67], "O193": [-1.67, 3.6, -1.95], "O104": [-1.05, 1.53, -4.29]}}, "change of HSE06's formation energy in a cell of twice the area, eV": 0.01}], "charges_tried_and_not_held": {"HSE06": {"0": "an electron lay in the stack's own empty states, wholly or in part"}, "r²SCAN": {"0": "an electron lay in the stack's own empty states, wholly or in part"}}, "agreement_of_the_functionals": {"formation_energies_of_one_sign": "1 of 1"}, "run_times": ["r²SCAN relaxation in our DFT code, 8 runs (270 atoms): 64 to 476 s each on 16 vCPUs (AMD EPYC, Intel Xeon).", "search of the defect's forms with the learned potential PET-MAD, 2 runs (270 atoms): 168 to 186 s each on 16 vCPUs (Intel Xeon).", "r²SCAN single point with a search for lower states in our DFT code, 2 runs (270 atoms): 129 to 218 s each on 16 vCPUs (AMD EPYC, Intel Xeon).", "r²SCAN rough single points on the proposed forms in our DFT code, 2 runs (270 atoms): 75 to 135 s each on 16 vCPUs (Intel Xeon).", "relaxations with a learned potential, and not DFT, 2 runs (270 atoms): 10 to 12 s each on one shared H100.", "HSE06 relaxation in our DFT code, 4 runs (270 to 540 atoms): 20 to 32 s each on one H200.", "HSE06 single point with a search for lower states in our DFT code (270 atoms): 598 s on 32 vCPUs (AMD EPYC).", "HSE06 single point with a search for lower states in our DFT code (270 atoms): 36 s on one H200.", "HISS single point with a search for lower states in our DFT code (270 atoms): 50 s on one H200.", "HISS single point with a search for lower states in our DFT code (270 atoms): 909 s on 32 vCPUs (Intel Xeon).", "TASK single point with a search for lower states in our DFT code, 2 runs (270 atoms): 136 to 233 s each on 16 vCPUs (AMD EPYC, Intel Xeon).", "HSE06 relaxation in our DFT code (540 atoms): 43 s on one H100."]}